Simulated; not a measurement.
{"formula": "Rh", "space_group": "Fm-3m", "property": "dilute substitutional solute", "of": {"solute": "Sc"}, "method": {"name": "r²SCAN supercell, relaxed in a fixed cell and corrected for its strain", "program": "dft", "known_error": "In pure non-magnetic metals, plain r²SCAN missed 22 measured heats of solution by 0.13 eV on average and up to 0.5, 32 changes of volume by 0.6 Å³ and up to 3.8, with transition metals' the worst, and 18 bindings with a vacancy by 0.07 eV and up to 0.2, and all three heats at saturation were 0.3 to 0.7 eV too high."}, "notes": ["One atom of Sc took the place of one of Rh in a supercell of 48 atoms that repeats every 9.3 Å, and the atoms were relaxed in the fixed cell.", "No site between the atoms was calculated. Each relaxation kept its starting symmetry, so a lower form with less would have been missed. Zero-point motion and the entropy of vibrations are left out."], "values": {"replaces": "Rh", "heat_of_solution_from_its_element_eV": -2.27, "heat_of_solution_at_saturation_eV": 0.65, "change_of_volume_Å3_per_solute_atom": 4.0, "strongest_binding_with_a_neighbouring_vacancy_eV": 0.0}, "structure": {"cell": {"a": 3.8}, "sites": [["Rh", "4a", 0, 0, 0]], "relaxed_in": "r²SCAN", "starting_structure": "a measured one from the Crystallography Open Database"}, "ground_state": {"method": "r²SCAN", "program": "dft", "energy_above_hull_meV_per_atom": 0, "magnetic_order": "none"}, "notes_on_the_results": {"notes": ["Its heat of solution is −2.27 eV, counted from hcp Sc (space group P6_3/mmc, ferromagnetic in r²SCAN, unlike the real metal; the moments lower it by about 40 meV per atom), so dissolving it gives off heat. At saturation the heat is 0.65 eV, with a chemical potential, counted from the element at 0 K, of −2.91 eV for Sc, in equilibrium with solid ScRh₇ from Alexandria. That heat depends on how stable solid ScRh₇ really is, for which only a predicted structure was used. The higher that is, the less dissolves.", "Relaxing moves the nearest atoms: 12 Rh by 0.02 Å outwards on average. By the cell's stress and the host's bulk modulus, each atom of Sc would swell the crystal by 4.0 Å³, or 29% of a mean atom's volume. For the fixed cell's strain, 0.01 eV has been taken off its energy there. The Sc has next to no moment.", "Its binding energy with a vacancy of Rh at 2.69 Å is 0.00 eV, which is too little to tell from none. There the Sc moves 0.19 Å towards the empty site. That is counted from the solute and the vacancy in cells of their own, with every cell corrected for its strain."]}, "run_times": {"this_property": ["Choice of a supercell: 4 s on 16 vCPUs (AMD EPYC).", "r²SCAN single point, 3 runs (1 atom, 12,096 k-points): 37 to 44 s each on 4 vCPUs (AMD EPYC), summing to 2.0 min.", "r²SCAN single point, 7 runs: from 57 s (47 atoms, 3×3×3 k-mesh, spin-polarised) to 5.0 min (47 atoms, 252 k-points) on 16 vCPUs (AMD EPYC), summing to 17 min.", "r²SCAN relaxation in a fixed cell, 6 runs (3×3×3 k-mesh): from 27 s (48 atoms, 4 steps) to 78 s (47 atoms, 5 steps) on 16 vCPUs (AMD EPYC), summing to 4.8 min.", "Together these used 5.9 vCPU-hours.", "Its runs, timed or not, include those on the perfect crystal, but not any shared ones behind its elements' energies and its competing phases."]}}